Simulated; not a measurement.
{"formula": "AgNb3Se6", "space_group": "P6_3/mcm", "property": "relaxed structure and formation energy", "method": {"name": "r²SCAN", "program": "dft", "known_error": "On compounds other than oxides and halides in our tests, it missed measured formation enthalpies by 0.06 eV per atom and volumes by 1.6% on average. Its competing phases and elements may have used any of our builds. Put on one zero, their energies agreed within 0.13 meV per atom in nine of ten, but about one magnetic run in fifty ended in another state."}, "notes": ["A learned potential took the relaxation's first steps, and DFT finished it. No distortion of lower symmetry was looked for, except any that an order of spins or orbitals brings, so the crystal may be unstable against one.", "The hull is built from a list of measured and predicted phases of these elements, in the same method. Most of those were relaxed by a learned potential and then loosely by DFT, which in a few left the potential's cell as it was.", "In our tests the cohesive energies of 22 transition metals missed by 0.4 eV per atom on average, and a compound carries its elements' errors in proportion.", "The states at the Fermi level are averaged over about 0.1 eV.", "A label such as Nb1 counts that element's sites, in the structure's order.", "The formation energy is relative to fcc Ag, bcc Nb and trigonal Se.", "Our list of phases has no other structure of this formula, so none was compared."], "caution": "Some of these results are doubtful; see the notes after them.", "values": {"formation_energy_eV_per_atom": -0.888, "energy_above_hull_meV_per_atom": 18, "cohesive_energy_eV_per_atom": 4.62, "band_gap_eV": 0.0, "states_at_fermi_level_per_eV_per_atom": 0.51, "unenhanced_sommerfeld_coefficient_mJ_per_K2_per_mol_of_atoms": 1.19, "density_g_per_cm3": 6.33, "volume_Å3_per_atom": 22.59, "magnetic_order": "antiferromagnetic", "kind_of_order_is_decided_in_this_method": true, "net_moment_μB_per_formula_unit": 0.0, "dimensions_of_bonding": 3, "is_polar": false, "nearest_neighbours_Å": {"Nb–Se": 2.6, "Ag–Se": 2.79}, "neighbours": {"Ag": "6 Se at 2.79 Å [AgSe₆ octahedron, angles 80 to 100°]", "Nb1": "6 Se at 2.64 Å, 6 Nb at 3.52 Å and 2 Ag at 3.52 Å [NbSe₆ trigonal prism]", "Nb2": "6 Se at 2.60 Å and 6 Nb at 3.52 Å [NbSe₆ trigonal prism]", "Se": "3 Nb (2 at 2.60 and 1 at 2.64 Å) and 1 Ag at 2.79 Å"}, "lowest_mixture_of_other_formulas": [{"formula": "NbSe2", "space_group": "P6_3/mmc", "share_of_atoms": 0.9, "formation_energy_eV_per_atom": -1.006, "structure_is_from": "the Materials Project"}, {"formula": "Ag", "share_of_atoms": 0.1}], "energy_above_that_mixture_meV_per_atom": 18}, "structure": {"cell": {"a": 6.09, "c": 14.066}, "sites": [["Ag", "2b", 0, 0, 0], ["Nb", "2a", 0, 0, 0.25], ["Nb", "4c", "1/3", "2/3", 0.25], ["Se", "12k", 0.3394, 0, 0.1328]], "relaxed_in": "r²SCAN", "before_relaxation": {"source": "a guess, made by putting other elements into another crystal's structure, and relaxing or resizing it with learned potentials", "space_group": "P6_3/mcm", "cell": {"a": 6.11, "c": 14.021}, "sites": [["Ag", "2b", 0, 0, 0], ["Nb", "2a", 0, 0, 0.25], ["Nb", "4c", "1/3", "2/3", 0.25], ["Se", "12k", 0.3386, 0, 0.1326]]}}, "notes_on_the_results": {"notes": ["Through its 6 Se, Ag shares faces with 2 Nb, and corners with 12 Nb. Through its 6 Se, Nb1 shares faces with 2 Ag, and edges with 6 Nb. Through its 6 Se, Nb2 shares edges with 6 Nb, and corners with 6 Ag.", "The relaxed crystal is itself among the listed phases, one built by analogy with a form of PbNb₃S₆.", "Only some starts reach its moments, and DFT often gives such a metal moments that the real one lacks, so this one's may not be real.", "In its magnetic order, a distortion shifts atoms by up to 0.02 Å, which is averaged out in the structure that is given."]}, "run_times": {"relaxation_and_ground_state": ["The learned potential PET-MAD, first guess at the structure, which DFT may not use (20 atoms): 14 s on 4 vCPUs (AMD EPYC).", "r²SCAN single point, 4 runs (20 atoms): from 15 s (108 k-points, light settings) to 51 s (32 k-points, spin-polarised) on 4 vCPUs (Intel Xeon), summing to 1.9 min.", "r²SCAN single point, 28 runs: from 7 s (20 atoms, 108 k-points, spin-polarised, light settings) to 2.1 min (40 atoms, 72 k-points, spin-polarised, light settings) on 16 vCPUs (AMD EPYC), summing to 16 min.", "r²SCAN relaxation, 7 runs: from 15 s (20 atoms, 108 k-points, spin-polarised, 3 steps) to 1.9 min (40 atoms, 128 k-points, spin-polarised, 5 steps) on 16 vCPUs (AMD EPYC), summing to 4.3 min.", "r²SCAN single point with band energies (40 atoms, 128 k-points, bands at 84 k-points, spin-polarised): 3.1 min on 16 vCPUs (AMD EPYC).", "Together these used 6.5 vCPU-hours."]}}